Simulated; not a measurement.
{"formula": "HgCd4Se5", "space_group": "R3m", "property": "band gap under pressure", "method": {"name": "r²SCAN+rVV10, from cells of slightly less and more volume with the shape and atoms relaxed, at 0 K", "program": "dft", "known_error": "In our tests of r²SCAN on nine mostly stiff crystals without moments, the gap's dE/d ln V was on average 1.0 eV from the measured one and its dE/dP 7 meV per GPa, though a soft crystal's error per GPa can be many times that."}, "notes": ["The remaining notes are on the crystal's structure and ground state.", "The ground state's two gaps alone don't show whether spin–orbit coupling has inverted the bands.", "With spin–orbit coupling a gap in r²SCAN+rVV10 is usually too narrow, unless the bands are inverted, so it needn't be nearer the real one than the gap without."], "caution": "Some of these results are doubtful; see the notes after them.", "structure": {"cell": {"a": 4.323, "c": 52.878}, "sites": [["Hg", "3a", 0, 0, 0], ["Cd", "3a", 0, 0, 0.1997], ["Cd", "3a", 0, 0, 0.4], ["Cd", "3a", 0, 0, 0.5995], ["Cd", "3a", 0, 0, 0.7999], ["Se", "3a", 0, 0, 0.0503], ["Se", "3a", 0, 0, 0.2497], ["Se", "3a", 0, 0, 0.45], ["Se", "3a", 0, 0, 0.6494], ["Se", "3a", 0, 0, 0.8499]], "relaxed_in": "r²SCAN+rVV10", "starting_structure": "a calculated one from the Alexandria database"}, "values": {"gap_slope_with_pressure_meV_per_GPa": 32.9, "gap_slope_with_log_volume_eV": -1.78, "least_direct_gap_slope_with_log_volume_eV": -1.78, "hydrostatic_bulk_modulus_GPa": 53.9}, "ground_state": {"method": "r²SCAN+rVV10", "program": "dft", "energy_above_hull_meV_per_atom": 7, "band_gap_eV": 0.48, "band_gap_with_spin_orbit_eV": 0.38, "magnetic_order": "none"}, "notes_on_the_results": {"notes": ["With 2% less and more volume (steps of 0.02 in ln V), and the shape and atoms relaxed, the pressure changes by +1.13 and −1.03 GPa, which is a bulk modulus of 53.9 GPa. Each 1% of volume changes a by 0.33% and c by 0.34%.", "The r²SCAN+rVV10 gap changes by +36 meV when squeezed and by −36 meV when stretched, so dE/d ln V is −1.78 eV and dE/dP is 32.9 meV per GPa.", "The gap stays direct, so the least direct gap has nearly the same slope.", "Spin–orbit coupling may invert the bands, and these values, which leave it out, could then be far off.", "The remaining notes are on the crystal's structure and ground state.", "In r²SCAN+rVV10, a gap as narrow as this crystal's is often half the real one, or less."]}, "run_times": {"this_property": ["r²SCAN+rVV10 relaxation in a fixed cell, 5 runs (10 atoms, 169 k-points): from 14 s (1 step) to 2.2 min (4 steps) on 16 vCPUs, summing to 4.9 min.", "r²SCAN+rVV10 single point with band energies, 3 runs (10 atoms, 100 k-points, bands at 25 k-points): 30 to 53 s each on 4 vCPUs, summing to 2.2 min.", "Together these used 87 vCPU-minutes."]}}